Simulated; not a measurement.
{"step": "HCHO* → HCO* + H*", "face": "D0₂₃-ZrAl₃(110)", "about": "Part of a network of reactions for the thermal atomic layer deposition of ZrAl3 on itself. The slab was cut from the crystal at rev-vdW-DF2's lattice (a = 4.007, c = 17.296 Å), and is 8.6 Å thick, with its lowest 57% of atoms held and Al outermost. In rev-vdW-DF2 it had the lowest surface energy of 26 endings of 5 low-index faces that aren't polar, each in its smallest cell, at chemical potentials midway between those of the film's equilibria with its two neighbouring solids. In rev-vdW-DF2's tests of this slab with Cl, CO and an adatom, a finer k-mesh than the energies' moved an energy of adsorption by up to 0.03 eV (1.9%), a wider cell (where the site was the same) by 0.01 eV (0.7%), and more held layers by 0.05 eV (3.6%), where the percentages are of those energies' mean size. The film is taken to be this form of the crystal, though it may grow in another, or be amorphous.", "method": "Plane-wave PAW DFT in our DFT code. rev-vdW-DF2 made the structures and vibrations, from starts that learned potentials proposed, and r²SCAN+rVV10, optB88-vdW and RPBE are single points on those structures. optB88-vdW is close kin to rev-vdW-DF2, so their agreement shows little, and RPBE has no dispersion, so it binds large fragments too weakly. A star marks what is adsorbed. Each fragment is alone in its cell on a clean face, where a film that grows is crowded and rough. Energies are electronic, with no zero-point energy unless they say so. The slab is Al66Zr18, with its lowest 48 atoms held, in a cell of 1.47 nm² by 25 Å, with a dipole correction. Its k-mesh is 2×2 shifted for structures and 3×3 shifted for energies, which are extrapolated from a Gaussian smearing of 0.2 eV. Each energy had a search for lower electronic states. rev-vdW-DF2's also tested for a magnet, and the other methods have spin only where it found one. Wavenumbers are with the slab held still, so by the reduced mass the stretch of a bond to one of its atoms is too low, by up to about half where that atom is much the lighter. Reactants and products are each at their lowest found, and apart, from runs that aren't among those timed here. Free molecules and solids were relaxed in rev-vdW-DF2 too, in cells and meshes of their own, and each method has one cutoff for them and the slab. Atoms count as bonded within 1.22 times the sum of their covalent radii plus 0.1 Å, and hollows of different stacking aren't told apart.", "search": "The learned potential PET-MAD began 18 scans and 40 guesses with the bonds half made, and refined the lowest, which it also tried at 24 other places. Another learned potential climbed from 32 copies of the lowest tops. DFT tried 3 of the lowest paths, and a lower one may exist. Moves between sites and conformers are taken to be faster than the step. One calculator jumped between all these structures, which is the likely cause of any warning on its trajectory's energy.", "known_errors": ["Against 15 barriers of small molecules on Ru, Rh, Ir and NiAl, derived from measurements (three are those of functionals that match molecular beams, one of them RPBE), the mean absolute error was 0.41 eV (46% of the mean size) in rev-vdW-DF2, 0.50 (55%) in r²SCAN+rVV10, 0.35 (39%) in optB88-vdW and 0.16 (18%) in RPBE. On average rev-vdW-DF2 put the 7 from the gas 0.56 eV (77%) too low, the 5 splittings on the surface 0.29 eV (31%) too low and the 3 recombinations 0.28 eV (22%) too high. In rev-vdW-DF2, 29 differences between them of over 0.2 eV (0.87 on average) were 58% off, and 86% had the right sign. So rev-vdW-DF2 missed our pass mark (0.2 eV and 25%, with differences under 50% off and 85% right in sign). RPBE met it. Trends between faces are barely tested. No measured case had a halogen, a precursor or a large ligand, or was on Mo or a silicide.", "A random 162 steps were searched again on PET-MAD alone, about three times as hard and from another seed. In rev-vdW-DF2 its top was over 0.1 eV lower (about 14% of a typical barrier) in 24, and that much higher in 11. Only 10 of the lower ones were converged saddles that lead to the products, and those were at most 0.5 eV lower.", "As a test of the program alone, VASP made r²SCAN+rVV10 single points on the same structures for 1099 steps of smaller fragments without spin. Its barriers differed from our DFT code's by a mean 0.004 eV (0.6% of their mean size), and by at most 0.03."], "outcome": "The top is a saddle that was converged on DFT's forces, with a negative curvature along its mode. DFT relaxations from its two sides gave the structures before and after it. Those could stop at 0.05 eV/Å, so either may be a shelf and no true minimum.", "top_above_the_reactants_eV": {"rev-vdW-DF2": 1.07, "r²SCAN+rVV10": 1.14, "optB88-vdW": 1.15, "RPBE": 1.26, "range": "0.19 eV, 16% of their mean size (0.08 eV without RPBE)"}, "top_above_the_free_molecule_eV": {"rev-vdW-DF2": -0.77, "r²SCAN+rVV10": -0.81, "optB88-vdW": -0.78, "RPBE": -0.08, "range": "0.73 eV, 120% of their mean size (0.04 eV without RPBE)", "signs": "agree"}, "reaction_energy_eV": {"rev-vdW-DF2": 0.35, "r²SCAN+rVV10": 0.4, "optB88-vdW": 0.4, "RPBE": 0.65, "range": "0.30 eV, 67% of their mean size (0.05 eV without RPBE)", "signs": "agree"}, "rates": {"about": "By transition-state theory, at kT/h over the highest in free energy of the top and the two sides, with no tunnelling, diffusion or count of equivalent paths. Where two fragments meet, a constant is per site, and is to be multiplied by both coverages. The adsorbate's atoms vibrate harmonically on a rigid slab, with imaginary modes and those under 50 cm⁻¹ raised to that, which understates the entropy of what is loosely bound.", "°C": [200, 300, 400], "forward": {"rev-vdW-DF2_zero_point_change_to_the_top_eV": -0.18, "rev-vdW-DF2_prefactor_over_the_top_at_300_°C_per_s": "3.4e+12", "log10_rate_constant_per_s": {"rev-vdW-DF2": [2.9, 4.7, 5.9], "r²SCAN+rVV10": [2.2, 4.1, 5.4], "optB88-vdW": [2.2, 4.0, 5.4], "RPBE": [0.9, 3.0, 4.5], "range": [2.0, 1.7, 1.4], "range_without_RPBE": [0.7, 0.7, 0.5]}}, "backward": {"rev-vdW-DF2_zero_point_change_to_the_top_eV": -0.05, "rev-vdW-DF2_prefactor_over_the_top_at_300_°C_per_s": "2.2e+13", "log10_rate_constant_per_s": {"rev-vdW-DF2": [6.0, 7.4, 8.3], "r²SCAN+rVV10": [5.8, 7.2, 8.1], "optB88-vdW": [5.8, 7.2, 8.1], "RPBE": [7.2, 8.4, 9.2], "range": [1.4, 1.2, 1.1], "range_without_RPBE": [0.2, 0.2, 0.2]}}, "from_the_gas": {"about": "Of an ideal gas that is trapped at every collision, and then either leaves or takes this step, on 15 sites a nm².", "collisions_per_site_and_s_at_10_Pa": [15000.0, 13000.0, 12000.0], "log10_chance_per_collision": {"rev-vdW-DF2": [0.0, 0.0, 0.0], "r²SCAN+rVV10": [0.0, 0.0, 0.0], "optB88-vdW": [0.0, 0.0, 0.0], "RPBE": [-2.2, -2.5, -2.6], "range": [2.2, 2.5, 2.6], "range_without_RPBE": [0.0, 0.0, 0.0]}}}, "in_rev-vdW-DF2": {"apart": {"HCHO*": "C to 1 Al; O to 1 Al", "HCO*": "C to 1 Al and 1 Zr; O to 1 Al and 1 Zr", "H*": "H to 2 Al"}, "along_the_path": {"before": {"eV_against_the_top_on_the_structures_mesh": -0.61, "parting_C1–H3_Å": 1.15, "bonded": "C to 1 Al and 1 Zr; H to 1 Zr; O to 1 Al"}, "top": {"eV_against_the_top_on_the_structures_mesh": 0.0, "parting_C1–H3_Å": 1.83, "bonded": "C to 2 Al and 1 Zr; H to 1 Zr; O to 1 Al"}, "after": {"eV_against_the_top_on_the_structures_mesh": -0.11, "parting_C1–H3_Å": 2.56, "bonded": "C to 1 Al; H to 1 Al and 1 Zr; O to 1 Al"}}, "at_the_top": {"bonds_to_the_slab_Å": {"C1–Al(s)": [2.03, 2.55], "C1–Zr(s)": [2.79], "H3–Zr(s)": [1.99], "O4–Al(s)": [1.8]}, "own_bonds_Å": {"C1–H2": 1.11, "C1–O4": 1.34}, "bader_charge_e": -1.9, "bader_charges_e": {"C1": -0.13, "H2": 0.03, "H3": -0.5, "O4": -1.3}, "work_function_eV": {"clean": 4.21, "with_it": 4.34}, "d_band_centre_of_the_bonded_atoms_when_clean_eV": 1.24, "largest_move_of_a_slab_atom_Å": 0.33, "wavenumbers_cm-1": "726i 132 217 243 415 500 560 831 1103 1244 1350 2890", "structure_Å": "C1 0.00 0.00 1.03; H2 0.11 -0.74 1.85; H3 1.57 -0.77 0.48; O4 0.41 1.23 1.37; Zr(s) 1.09 -0.67 -1.45; Al(s) -1.58 -0.24 -0.21; Al(s) 0.63 2.16 -0.16"}}, "notes": ["No barrier was sought between the gas and its adsorbed state."], "run_times": ["a search for a fragment's poses with the learned potential PET-MAD (88 atoms): 203 s on 16 vCPUs (AMD EPYC).", "a search for a step's saddles with the learned potential PET-MAD (88 atoms): 918 s on 16 vCPUs (AMD EPYC).", "rev-vdW-DF2 search for a saddle and its ends in our DFT code, with the learned potential PET-MAD choosing the steps (88 atoms): 564 s on 16 vCPUs (AMD EPYC).", "rev-vdW-DF2 relaxation of a slab in our DFT code (84 atoms): 34 s on 16 vCPUs (Intel Xeon).", "rev-vdW-DF2 single point on a slab in our DFT code, with a search for lower electronic states, 3 runs (84 to 88 atoms): 63 to 322 s each on 16 vCPUs (AMD EPYC, Intel Xeon).", "r²SCAN+rVV10 single point on a slab in our DFT code, with a search for lower electronic states, 2 runs (84 to 88 atoms): 99 to 278 s each on 16 vCPUs (AMD EPYC, Intel Xeon).", "optB88-vdW single point on a slab in our DFT code, with a search for lower electronic states, 2 runs (84 to 88 atoms): 56 to 83 s each on 16 vCPUs (AMD EPYC, Intel Xeon).", "RPBE single point on a slab in our DFT code, with a search for lower electronic states, 2 runs (84 to 88 atoms): 29 to 31 s each on 16 vCPUs (AMD EPYC).", "searches for saddles and their ends with a learned potential, and not DFT (88 atoms): 29 s on one shared H100.", "rev-vdW-DF2 force constants of an adsorbate by finite differences in our DFT code (88 atoms): 376 s on 16 vCPUs (AMD EPYC)."]}